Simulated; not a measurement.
{"formula": "Sc3Ga2Al4", "space_group": "C2/m", "property": "plasma frequency and Fermi velocity", "method": {"name": "r²SCAN", "program": "The DFT code and BoltzTraP2 26.3.1", "known_error": "In our tests on 28 metals, its plasma frequencies missed the measured ones by 13% in the median and were mostly too high, most of all in the magnets Fe and FeSn, at 1.7 and 2.6 times the measured."}, "notes": ["BoltzTraP2 interpolated the bands from 7677 irreducible k-points. The sums over the Fermi surface are at 300 K, without spin–orbit coupling. The plasma frequency is Drude's, unscreened. All electrons are taken to have one mean free path λ, which isn't calculated. Correlations that make electrons heavier are left out."], "structure": {"cell": {"a": 9.972, "b": 4.388, "c": 8.258, "beta": 116.9}, "sites": [["Sc", "2a", 0, 0, 0], ["Sc", "4i", 0.3321, 0, 0.3354], ["Ga", "4i", 0.3882, 0, 0.721], ["Al", "4i", 0.0489, 0, 0.3813], ["Al", "4i", 0.2731, 0, 0.9381]], "relaxed_in": "r²SCAN", "starting_structure": "a calculated one from the Alexandria database"}, "values": {"plasma_frequency_eV": 4.37, "rms_fermi_velocity_1e5_m_per_s": 5.89, "resistivity_times_mean_free_path_1e-16_ohm_m2": 16.3, "lowest_plasma_frequency_eV": 3.55, "highest_plasma_frequency_eV": 5.56, "resistivity_times_mean_free_path_along_best_axis_1e-16_ohm_m2": 10.7, "resistivity_times_mean_free_path_along_worst_axis_1e-16_ohm_m2": 22.8}, "ground_state": {"method": "r²SCAN", "program": "dft", "energy_above_hull_meV_per_atom": 33, "magnetic_order": "none"}, "notes_on_the_results": {"notes": ["The plasma frequency is 5.56 eV along [101], 3.70 along b and 3.55 at 11° from [10−1], with a root mean square of 4.37. On their own k-mesh, these sums have 0.38 states per eV and atom at the Fermi level.", "The resistivity times λ is 10.7 × 10⁻¹⁶ Ω m² along [101], 21.6 along b and 22.8 at 11° from [10−1], with a harmonic mean of 16.3."]}, "run_times": {"this_property": ["r²SCAN single point with band energies, 11 runs (9 atoms, 288 k-points): from 7 s (bands at 134 k-points) to 35 s (bands at 2,559 k-points) on 16 vCPUs (AMD EPYC), summing to 3.4 min.", "BoltzTraP2, band interpolation and Boltzmann transport, 4 runs (9 atoms, 5 bands): from 7 s (134 irreducible k-points) to 42 s (2,664 irreducible k-points) on 4 vCPUs (AMD EPYC), summing to 67 s.", "BoltzTraP2, band interpolation and Boltzmann transport (9 atoms, 5 bands, 7,677 irreducible k-points): 3.6 min on 32 vCPUs (Intel Xeon).", "Together these used 2.9 vCPU-hours."]}}